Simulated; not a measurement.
{"formula": "Rb2Cu2USe4", "space_group": "C2/m", "property": "band gap", "method": {"name": "HSE06, without phonons or spin–orbit coupling", "program": "dft", "known_error": "We have no test on such magnets, and in our tests on four magnetic dioxides of actinides HSE06 missed the measured gap by 0.3 eV on average."}, "notes": ["Whether the gap is direct is judged in the zone of the magnetic cell, which is twice as large as the crystal's primitive cell and folds its bands.", "Spin–orbit coupling, which is left out, splits a partly filled f shell, and may change this gap markedly.", "The remaining notes are on the crystal's structure and ground state.", "A partly filled 5f shell has several states in r²SCAN, and a calculation can end in one that is up to 0.1 eV per atom above the lowest, with another gap and another ranking of the magnetic orders.", "The ground state's moments on uranium are the spins alone, without the orbital moments that spin–orbit coupling brings. The real moments on uranium, and their order, may be quite different, or they may vanish.", "r²SCAN puts the filled 5f levels of uranium too high and the empty ones too low, so the real gap may be much wider than r²SCAN's.", "r²SCAN+rVV10 can choose the wrong magnetic order, or give one to a crystal that really has none."], "caution": "The crystal's structure or ground state is in some doubt; see the notes after the results.", "structure": {"cell": {"a": 14.896, "b": 4.118, "c": 8.035, "beta": 109.19}, "sites": [["Rb", "4i", 0.136, 0, 0.5609], ["Cu", "4i", 0.3192, 0, 0.0137], ["U", "2a", 0, 0, 0], ["Se", "4i", 0.1988, 0, 0.1695], ["Se", "4i", 0.4783, 0, 0.2323]], "relaxed_in": "r²SCAN+rVV10", "starting_structure": "a calculated one from the Alexandria database"}, "values": {"band_gap_eV": 1.73, "gap_type": "direct", "least_direct_gap_eV": 1.73, "band_gap_with_spin_orbit_eV": null}, "ground_state": {"method": "r²SCAN+rVV10", "program": "dft", "energy_above_hull_meV_per_atom": 0, "band_gap_eV": 0.52, "band_gap_with_spin_orbit_eV": 0.54, "magnetic_order": "antiferromagnetic"}, "notes_on_the_results": {"notes": ["HSE06 with spin–orbit coupling isn't set up here for magnets. The change that the coupling makes in r²SCAN+rVV10 would leave a gap of 1.75 eV, but what it does to this partly filled shell there needn't hold in HSE06.", "The remaining notes are on the crystal's structure and ground state.", "The ground state's band edges weren't searched for again with spin–orbit coupling, so its gap with that may be too wide."]}, "run_times": {"this_property": ["HSE06 single point with band energies, 2 runs (18 atoms, 18 k-points, bands at 8 k-points, spin-polarised): 21 min to 2.4 h each on 16 vCPUs (Intel Xeon).", "PBEsol+U single point, 3 runs (18 atoms, 6 k-points, spin-polarised): 24 s to 6.0 min each on 4 vCPUs (Intel Xeon), summing to 7.9 min.", "PBEsol+U search for the lowest filling of the orbitals (18 atoms, 6 k-points, spin-polarised, light settings): 9.2 min on 4 vCPUs (Intel Xeon).", "Together these used 44 vCPU-hours."]}}